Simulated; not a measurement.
{"formula": "Hf4MnIr3", "space_group": "I4/mmm", "property": "Mössbauer parameters", "of": {"nucleus": "193Ir"}, "method": {"name": "r²SCAN", "program": "dft", "known_error": "These runs use's own PAW data, which differ from the ground state's."}, "notes": ["Spin–orbit coupling is left out, which can move the gradients at and beside Hf and Ir. In our tests it moved some heavy elements' by next to nothing, and Bi's in Bi₂Se₃ by over half."], "values": {"sites": {"Ir1": {"isomer_shift_mm_per_s": 1.9, "quadrupole_splitting_mm_per_s": 2.65, "Vzz_1e21_V_per_m2": 17.2, "asymmetry": 0, "Vzz_axis": "along c"}, "Ir2": {"isomer_shift_mm_per_s": 1.3, "quadrupole_splitting_mm_per_s": -2.13, "Vzz_1e21_V_per_m2": -13.8, "asymmetry": 0, "Vzz_axis": "along c"}}, "mean_isomer_shift_mm_per_s": 1.5}, "structure": {"cell": {"a": 4.507, "c": 13.413}, "sites": [["Hf", "8g", 0, 0.5, 0.1221], ["Mn", "2a", 0, 0, 0], ["Ir", "2b", 0, 0, 0.5], ["Ir", "4e", 0, 0, 0.2381]], "relaxed_in": "r²SCAN", "starting_structure": "a calculated one from the Alexandria database"}, "ground_state": {"method": "r²SCAN", "program": "dft", "energy_above_hull_meV_per_atom": 68, "magnetic_order": "none"}, "notes_on_the_results": {"notes": ["The parameters are for atoms at rest. Velocities are for the γ ray of 73 keV. The splitting has the sign of eQVzz, for the ground level's tabulated quadrupole moment Q of +751 mb (Stone, IAEA, INDC(NDS)-0833, 2021). A site's number counts its element's sites in the structure's order.", "By Löwdin's projections in the DFT code, Ir1's d orbitals hold 7.94 electrons, and dxy + dx²−y² − (dxz + dyz)/2 − dz² is −0.13, with z along the axis of Vzz; Ir2's d orbitals hold 8.00 electrons, and dxy + dx²−y² − (dxz + dyz)/2 − dz² is −0.06, with z along the axis of Vzz. These counts move charge from anions to cations, so they compare only between sites with like neighbours, and to about 0.03 electron. A positive imbalance makes Vzz more positive, but uneven p orbitals, which aren't counted, often outweigh it.", "The isomer shift is against Ir metal, from the density at the nucleus by a straight line that is fitted to the measured shifts of 7 sites. So few sites make the known error itself unsure, and five of them are complex ions, which we calculated in salts of our own choice."]}, "run_times": {"this_property": ["r²SCAN single point with electric field gradients (8 atoms, 3,087 k-points): 77 s on 4 vCPUs (Intel Xeon).", "r²SCAN single point with electric field gradients on a coarser k-mesh as a check (8 atoms, 1,600 k-points): 1.7 min on 4 vCPUs (Intel Xeon).", "r²SCAN single point (8 atoms, 800 k-points): 28 s on 4 vCPUs (AMD EPYC).", "Together these used 14 vCPU-minutes."]}}